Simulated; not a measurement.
{"formula": "Zn2SnSiAs4", "space_group": "I-4", "property": "point defect", "of": {"defect": "Zn on Sn's site"}, "method": {"name": "HSE06 supercell at one k-point, with the atoms held where r²SCAN left them after a search in PBEsol, and corrected for its size", "program": "VASP 6.6.1, with our DFT code for the band gap and the permittivities, and pydefect 0.10.1 for the correction", "known_error": "This sort of defect wasn't checked systematically, but donors' levels deeper than 0.1 eV were 0.3 eV from measured ones on average, and anion vacancies' 0.5 eV."}, "notes": ["Charges from 0 to −2 were calculated, in a supercell of 48 atoms whose images lie 10.7 Å apart. There, at one mean-value k-point, away from Γ, VASP relaxed eight defect structures with PBEsol, and then, with r²SCAN, the best at each charge that the defect held. A relaxation stops, often at its first step in the second functional, once it is predicted to gain under 4 meV more in the first or 8 meV in the second, and that gain is counted. One that runs out of steps may have up to 50 meV left. The size correction (after Kumagai and Oba) uses a static permittivity of 14.0 to 14.2 by axis.", "Only the nearest neighbours are listed, so longer bonds may be left out."], "caution": "Some of these results are doubtful; see the notes after them.", "values": {"host_band_gap_eV": 1.36, "stable_charges": [0, -1, -2], "further_charges_may_be_stable": true, "transition_levels": [{"charges": "0/-1", "above_valence_band_eV": null, "below_conduction_band_eV": null}, {"charges": "-1/-2", "above_valence_band_eV": null, "below_conduction_band_eV": null}]}, "structure": {"cell": {"a": 5.733, "c": 11.356}, "sites": [["Zn", "2a", 0, 0, 0], ["Zn", "2c", 0, 0.5, 0.25], ["Sn", "2b", 0, 0, 0.5], ["Si", "2d", 0, 0.5, 0.75], ["As", "8g", 0.2297, 0.2454, 0.8672]], "relaxed_in": "r²SCAN", "starting_structure": "a calculated one from the Open Quantum Materials Database"}, "ground_state": {"method": "r²SCAN", "program": "our DFT code", "energy_above_hull_meV_per_atom": 7, "magnetic_order": "none"}, "notes_on_the_results": {"notes": ["VASP then ran HSE06 on two of the defect's structures and on the perfect cell, with the atoms held. Those are the states that were stable in r²SCAN or might become so, and the hybrid hasn't tested any other charge. The valence-band top is the perfect cell's highest level, moved by r²SCAN's step from its k-point to the true top, and the gap of 1.4 eV is HSE06's by our DFT code. These values leave out spin–orbit coupling, which narrows the ground state's gap by 0.10 eV.", "A carrier is widely spread in the hybrid. In so small a cell its exchange with itself and the size correction then make its level too deep, so that isn't settled. In our tests such acceptors came out 0.15 to 0.35 eV deeper than measured.", "As the Fermi level rises through the gap, the defect's charge goes from 0 to −1, then −2. (0/−1) isn't settled: at a charge of 0, a further hole may well be held like the one before it, but this method can't show by how much. (−1/−2) isn't settled, and came out 0.50 eV above the valence-band top and 0.87 eV below the conduction-band bottom. It isn't known whether the defect can turn positive.", "Counting from the valence-band top, the study from r²SCAN's energies, in the same gap, has (0/−1) shallow, about 0.024 eV from the valence-band top by a hydrogen-like model; (−1/−2) shallow, about 0.097 eV from the valence-band top by a hydrogen-like model.", "At a charge of −2, it has 4 As at 2.45 Å, where Sn had 4 As at 2.61 Å. At a charge of −1, with one unpaired electron, it has 4 As at 2.42 to 2.47 Å, where Sn had 4 As at 2.61 Å.", "At a charge of −1 a carrier has a wide orbital, which in so small a cell gains up to 0.12 eV too much by exchange with itself, so it may be bound that much less.", "The remaining notes are on the crystal's structure and ground state.", "At its size, the gap in r²SCAN is typically 20 to 40% too narrow, by our tests, and can be under half the real one."]}, "run_times": {"this_property": ["Our DFT code, r²SCAN single point (8 atoms, 4×4×4 k-mesh): 9 s on 4 vCPUs (AMD EPYC).", "Our DFT code, HSE06 single point with band energies (8 atoms, 75 k-points, bands at 3 k-points): 60 s on 16 vCPUs (AMD EPYC).", "Our DFT code, r²SCAN single point with band energies (8 atoms, 5×5×5 k-mesh, bands at 4 k-points): 12 s on 4 vCPUs (AMD EPYC).", "Our DFT code, r²SCAN DFPT Γ-point phonons, permittivity and Born charges with their ground state (8 atoms, 128 k-points, further k-points of its own for the field's response): 63 s on 16 vCPUs (AMD EPYC).", "pydefect, finite-size charge corrections, 8 runs: 2 to 3 s each on 4 vCPUs (AMD EPYC), summing to 17 s.", "Its runs, timed or not, include those on the perfect crystal, and the semilocal search for the defect's structures."]}}